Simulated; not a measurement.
{"formula": "Sc2Co2Ge", "space_group": "Immm", "property": "optical response and colour of a metal", "method": {"name": "r²SCAN", "program": "dft", "known_error": "In our tests on 21 metals, its reflectance near 633 nm missed the measured one by 4 percentage points in the median, but by 19 to 28 in copper, TiN and AuAl₂, and in an earlier test by 38 in VN."}, "notes": ["The spectrum is that of independent particles, without local fields or spin–orbit coupling. The free electrons' damping isn't calculated, but taken as 0.1 eV. The transitions between bands are smeared by 0.1 eV, and their lifetimes, which would smooth peaks and dips, are left out.", "A reflectance is a flat surface's at normal incidence, and the colour is that of its mirror reflection in daylight. They and ε are means over polarisations. The film is free-standing and has that mean ε, and the sunlight is AM1.5G. The sphere is far smaller than the wavelength, and a value for a range is a mean over photon energy.", "These are the figures of the magnetic order that is given, and can change much with that order. The plasma energy and colour can be far off if the moments are false.", "The lowest plasmon is taken as the first energy at which ε₁ rises through zero with an ε₂ under 2, or under 5 if that zero is sharp. The strongest peak of energy loss can lie far higher. Over 8 eV ε₁ often grazes zero, so the plasmon can be many eV wide, and another zero could have counted. Its energy hasn't been tested against measurement.", "The remaining notes are on the crystal's structure and ground state.", "r²SCAN puts the magnetic metals Cr, Fe and Co too low in energy beside many of their compounds, so one that has been made can seem unstable, most of all where that element is among its competing phases.", "r²SCAN can give a metal moments that are too large, or that the real one lacks, and can choose the wrong order."], "values": {"unscreened_plasma_energy_of_free_electrons_eV": 3.3, "least_unscreened_plasma_energy_over_polarisations_eV": 1.86, "polarisation_of_plasmon_and_onset": "along a", "lowest_plasmon_eV": 14.98, "interband_onset_eV": null, "reflectance_percent": {"450 nm": 50, "550 nm": 52, "633 nm": 51, "650 nm": 52}, "permittivity_at_633_nm": {"ε1": 3.4, "ε2": 19}, "interband_ε2": {"0.5 eV": 29, "0.75 eV": 33, "1 eV": 27, "1.25 eV": 28, "1.5 eV": 24, "2 eV": 19, "3 eV": 14, "5 eV": 8.5}, "colour_CIELAB": {"L*": 77, "a*": -1, "b*": 1, "C*": 2}, "sunlight_absorbed_by_an_opaque_piece_percent": 45, "daylight_through_a_10_nm_film_percent": 23, "width_of_hyperbolic_range_eV": 0.23, "absorption_of_a_small_sphere_in_water_um2_per_um3": {"400 to 700 nm": 15, "700 to 1350 nm": 5.0}, "mean_interband_ε2_from_800_to_2500_nm": 29}, "structure": {"cell": {"a": 3.972, "b": 5.045, "c": 7.857}, "sites": [["Sc", "4i", 0, 0, 0.2961], ["Co", "4g", 0, 0.2799, 0], ["Ge", "2b", 0, 0.5, 0.5]], "relaxed_in": "r²SCAN", "starting_structure": "a calculated one from the Alexandria database"}, "ground_state": {"method": "r²SCAN", "program": "dft", "energy_above_hull_meV_per_atom": 100, "magnetic_order": "ferromagnetic"}, "notes_on_the_results": {"notes": ["The free electrons' plasma energy is 3.30 eV (4.9 along a, 1.9 along b and 2.2 along c). The plasmon is given for light polarised along a, where the crystal conducts best. That polarisation's ε₁ first rises through zero at 1.00 eV, but with an ε₂ of 23 that is too damped to count as a plasmon. The lowest zero that is sharp, or has little loss, is the plasmon at 14.98 eV.", "Up to 8 eV, the mean ε₂ of the transitions between bands has a local peak of 36 at 0.7 eV. For light polarised along a, the ε₂ of the transitions between bands is already over 1 at 0.3 eV, the lowest energy that is looked at, so no onset is given. A clear window, in which it stays under 1 just above the plasmon, is looked for only where the plasmon lies under 5 eV.", "At 633 nm, by axis, ε is −3.7 + 19i along a, 10 + 24i along b and 3.7 + 14i along c. Depending on the polarisation, it reflects 57% along a, 52% along b and 44% along c, a contrast of 12 points by the unrounded values.", "The absorption of a small sphere of it in water has no strong, clear peak between 0.5 and 5 eV, but rises to 62 μm² per μm³ by 5 eV. The sphere's plasmon needs ε₁ near −3.5 and a small ε₂.", "From 0.44 eV to 0.67 eV the crystal is hyperbolic: ε₁ is negative for one polarisation and positive for another, and in both larger in size than ε₂. The loss matters least at 0.53 eV, where ε is −67 + 43i along a, 31 + 24i along b and 42 + 44i along c. Its lower end is set by the positive ε₁, and just beyond it ε is 32 + 33i along c. Its upper end is set by the positive ε₁, and just beyond it ε is 31 + 31i along b."]}, "run_times": {"this_property": ["r²SCAN single point with independent-particle optics (5 atoms, 1,280 k-points, 640-point k-mesh for the optics, 81 bands, k·p interpolation between the k-points, spin-polarised): 3.5 min on 4 vCPUs (Intel Xeon)."]}}